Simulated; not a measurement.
{"formula": "Li3TlRh2O6", "space_group": "C2/m", "property": "Bader charges", "method": {"name": "r²SCAN, with Bader's analysis of the density", "program": "our DFT code", "known_error": "In our tests on over 100 crystals, our DFT code's and VASP's mean charges of an element differed by 0.01 e in the median, and by about 0.3 e at most, in perchlorates, where our DFT code's match a calculation with all the electrons."}, "notes": ["A Bader charge is not an oxidation state: in a salt it's usually smaller, and in an alloy it also counts how the atoms share the space.", "Our own script averages the atoms' charges, and gives any maximum of the density on a bond between two like atoms of a non-metal or metalloid to those atoms.", "The values leave out spin–orbit coupling.", "The remaining notes are on the crystal's structure and ground state.", "In our tests on compounds of Rh, Ir, Pd, Pt or Au with oxygen or a halogen, the gap in r²SCAN was typically 30 to 50% narrower than HSE06's, which may itself be too wide."], "structure": {"cell": {"a": 5.401, "b": 9.533, "c": 5.073, "beta": 108.33}, "sites": [["Li", "2a", 0, 0, 0], ["Li", "4g", 0, 0.3078, 0], ["Tl", "2d", 0, 0.5, 0.5], ["Rh", "4h", 0, 0.1661, 0.5], ["O", "4i", 0.2048, 0, 0.7325], ["O", "8j", 0.2471, 0.3194, 0.733]], "relaxed_in": "r²SCAN", "starting_structure": "a calculated one from the Alexandria database"}, "values": {"mean_charges_e": {"Li": 0.91, "Tl": 1.49, "Rh": 1.29, "O": -1.13}, "mean_basin_volumes_Å3": {"Li": 3.2, "Tl": 15.2, "Rh": 12.0, "O": 12.5}}, "ground_state": {"method": "r²SCAN", "program": "our DFT code", "energy_above_hull_meV_per_atom": 48, "magnetic_order": "none"}, "run_times": {"this_property": ["Our DFT code, r²SCAN single point with Bader charges (12 atoms, 336 k-points): 26 s on 4 vCPUs (Intel Xeon)."]}}